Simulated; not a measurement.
{"fragment": "Ta(HCl)(NH)Cl", "formula": "TaH2NCl2", "face": "ε-TaN(10-11)", "about": "Part of a network of reactions for the thermal atomic layer deposition of TaN on itself. The slab was cut from the crystal at rev-vdW-DF2's lattice (a = 5.210, c = 2.913 Å), and is 9.2 Å thick, with its lowest 58% of atoms held and N outermost. In rev-vdW-DF2 it had the lowest surface energy of 12 endings with the film's own formula, of 4 low-index faces that aren't polar, each in its smallest cell. In rev-vdW-DF2's tests of this slab with Cl, CO and an adatom, a finer k-mesh than the energies' moved an energy of adsorption by up to 0.02 eV (0.7%), a wider cell (where the site was the same) by 0.006 eV (0.3%), and more held layers by 0.03 eV (1.1%), where the percentages are of those energies' mean size. Vibrations are taken on a rigid slab, so by the reduced mass the stretch of a bond to one of its N, other than H's, can be a quarter or more too low. The film is taken to be this form of the crystal, though it may grow in another, or be amorphous.", "method": "Plane-wave PAW DFT. rev-vdW-DF2 made the structures and vibrations, from starts that learned potentials proposed, and r²SCAN+rVV10, optB88-vdW and RPBE are single points on those structures. optB88-vdW is close kin to rev-vdW-DF2, so their agreement shows little, and RPBE has no dispersion, so it binds large fragments too weakly. A star marks what is adsorbed. Each fragment is alone in its cell on a clean face, where a film that grows is crowded and rough. Energies are electronic, with no zero-point energy unless they say so. The slab is Ta48N48, with its lowest 56 atoms held, in a cell of 1.12 nm² by 27.5 Å, with a dipole correction. Its k-mesh is 2×2 shifted for structures and 3×3 shifted for energies, which are extrapolated from a Gaussian smearing of 0.2 eV. Each energy had a search for lower electronic states. rev-vdW-DF2's also tested for a magnet, and the other methods have spin only where it found one. Free molecules and solids were relaxed in rev-vdW-DF2 too, in cells and meshes of their own, and each method has one cutoff for them and the slab. Atoms count as bonded within 1.22 times the sum of their covalent radii plus 0.1 Å, and hollows of different stacking aren't told apart. Wavenumbers are with the slab held still, so by the reduced mass the stretch of a bond to one of its atoms is too low, by up to about half where that atom is much the lighter.", "search": "The learned potential PET-MAD relaxed 112 starts, which were made by docking it at random sites. It then tried 64 changes to the lowest. Another learned potential relaxed 144 more starts. DFT relaxed 5 of the proposed structures.", "known_errors": ["Against 9 binding energies of H, O and small molecules on Ru, Rh and Ir, derived from measurements, the mean absolute error was 0.33 eV (29% of the mean size) in rev-vdW-DF2, 0.49 (43%) in r²SCAN+rVV10, 0.33 (29%) in optB88-vdW and 0.29 (25%) in RPBE. In rev-vdW-DF2, all of them were too strong. RPBE's error is mostly that of NH₃ and two alkanes, which it binds too weakly or not at all. In rev-vdW-DF2, 7 differences between them of over 0.2 eV (0.61 on average) were 25% off, and 100% had the right sign. So rev-vdW-DF2 missed our pass mark (0.2 eV and 25%, with differences under 50% off and 85% right in sign). Trends between faces are barely tested. No measured case had a halogen, a precursor or a large ligand, or was on Mo or a compound.", "In all 26 whole reactions that were checked against tabulated enthalpies (of metal halides, carbonyls and RuO₄), all four methods put the way from the gaseous precursor to the film too far uphill, by a mean 1.6 to 1.9 eV a molecule (47% to 57% of the mean size). Their spread doesn't show this error, and how it's shared among the steps is unknown.", "A random 75 early fragments were searched again, about three times as hard and from another seed. In rev-vdW-DF2 that found a state over 0.1 eV lower (3% of a mean formation energy) in 6 of them, by at most 0.8 eV. The larger ones among them had had about 50 to 65 starts on PET-MAD, where later ones have 112."], "first_starts_that_became_something_else_on_PET-MAD": {"Ta(NH)Cl2* + H*": 59, "Ta(NH)Cl* + Cl* + H*": 16, "TaH(NH)Cl2*": 13, "Ta(NH)Cl* + HCl*": 6, "others": 6}, "formation_energy_eV": {"reaction": "Ta(solid) + 2 HCl(g) + NH3(g) → Ta(HCl)(NH)Cl* + 1.5 H2(g)", "rev-vdW-DF2": -3.61, "r²SCAN+rVV10": -3.9, "optB88-vdW": -3.87, "RPBE": -2.58, "range": "1.32 eV, 38% of their mean size (0.29 eV without RPBE)", "signs": "agree"}, "in_rev-vdW-DF2": {"bonded": "Ta to 1 N and 4 Ta; N to 2 Ta", "bonds_to_the_slab_Å": {"Ta1–N(s)": [2.08], "Ta1–Ta(s)": [2.77, 2.89, 3.26, 3.27], "N5–Ta(s)": [2.13, 2.32]}, "own_bonds_Å": {"Ta1–Cl2": 2.66, "Cl2–H3": 1.32, "Ta1–Cl4": 2.35, "Ta1–N5": 2.04, "N5–H6": 1.03}, "bader_charge_e": -0.3, "bader_charges_e": {"Ta1": 1.45, "Cl2": -0.3, "H3": 0.25, "Cl4": -0.62, "N5": -1.45, "H6": 0.38}, "work_function_eV": {"clean": 4.28, "with_it": 3.99}, "d_band_centre_of_the_bonded_atoms_when_clean_eV": 0.9, "largest_move_of_a_slab_atom_Å": 0.21, "wavenumbers_cm-1": "34 45 57 71 103 120 141 164 284 296 339 501 509 559 720 825 2442 3341", "poses_and_their_eV_above_it_on_the_structures_mesh": [["Ta to 1 N and 4 Ta; N to 2 Ta", 0.0], ["Ta to 1 N and 4 Ta; Cl to 1 Ta; N to 2 Ta", 0.06], ["Ta to 2 N and 4 Ta; Cl to 1 Ta; N to 1 Ta", 0.27]], "structure_Å": "Ta1 0.00 0.00 1.29; Cl2 -1.83 -1.03 2.92; H3 -1.77 -0.46 4.11; Cl4 1.43 0.21 3.14; N5 -1.40 1.44 0.90; H6 -2.11 1.76 1.57; Ta(s) 0.89 0.29 -1.32; Ta(s) -2.53 0.27 -0.75; Ta(s) -0.41 2.73 -0.47; Ta(s) -0.49 -2.21 -0.51; N(s) 1.26 -1.21 0.15"}, "doubts": ["Some of these results are doubtful; see the notes after them."], "notes_on_the_results": {"doubts": ["In DFT 1 of its 5 starts didn't stay whole, and the lowest of those became Ta(NH)Cl2* + H*, so this minimum may be a high and short-lived one, whose energy is no guide to how strongly the face binds it."]}, "run_times": ["a search for a fragment's poses with the learned potential PET-MAD (102 atoms): 1,074 s on 16 vCPUs (Intel Xeon).", "relaxations with a learned potential, and not DFT (102 atoms): 41 s on one shared H100.", "rev-vdW-DF2 relaxation of a slab, 6 runs (96 to 102 atoms): 72 to 1,180 s each on 16 vCPUs (AMD EPYC, Intel Xeon).", "rev-vdW-DF2 single point on a slab, with a search for lower electronic states, 4 runs (96 to 102 atoms): 88 to 783 s each on 16 vCPUs (AMD EPYC, Intel Xeon).", "r²SCAN+rVV10 single point on a slab, with a search for lower electronic states, 2 runs (96 to 102 atoms): 269 to 280 s each on 16 vCPUs (AMD EPYC).", "optB88-vdW single point on a slab, with a search for lower electronic states, 2 runs (96 to 102 atoms): 116 to 127 s each on 16 vCPUs (AMD EPYC, Intel Xeon).", "RPBE single point on a slab, with a search for lower electronic states, 2 runs (96 to 102 atoms): 87 to 103 s each on 16 vCPUs (AMD EPYC, Intel Xeon).", "rev-vdW-DF2 force constants of an adsorbate by finite differences in the DFT code (102 atoms): 1,036 s on 16 vCPUs (AMD EPYC)."]}